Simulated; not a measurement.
{"formula": "Ag2GaAl2", "space_group": "P-3m1", "property": "plasma frequency and Fermi velocity", "method": {"name": "r²SCAN", "program": "The DFT code and BoltzTraP2 26.3.1", "known_error": "In our tests on 28 metals, its plasma frequencies missed the measured ones by 13% in the median and were mostly too high, most of all in the magnets Fe and FeSn, at 1.7 and 2.6 times the measured."}, "notes": ["BoltzTraP2 interpolated the bands from 5697 irreducible k-points. The sums over the Fermi surface are at 300 K, without spin–orbit coupling. The plasma frequency is Drude's, unscreened. All electrons are taken to have one mean free path λ, which isn't calculated. Correlations that make electrons heavier are left out."], "structure": {"cell": {"a": 2.941, "c": 11.144}, "sites": [["Ag", "2d", "1/3", "2/3", 0.2064], ["Ga", "1a", 0, 0, 0], ["Al", "2d", "1/3", "2/3", 0.5969]], "relaxed_in": "r²SCAN", "starting_structure": "a calculated one from the Alexandria database"}, "values": {"plasma_frequency_eV": 7.05, "rms_fermi_velocity_1e5_m_per_s": 9.49, "resistivity_times_mean_free_path_1e-16_ohm_m2": 10.3, "lowest_plasma_frequency_eV": 5.76, "highest_plasma_frequency_eV": 7.62, "resistivity_times_mean_free_path_along_best_axis_1e-16_ohm_m2": 9.13, "resistivity_times_mean_free_path_along_worst_axis_1e-16_ohm_m2": 13.8}, "ground_state": {"method": "r²SCAN", "program": "dft", "energy_above_hull_meV_per_atom": 78, "magnetic_order": "none"}, "notes_on_the_results": {"notes": ["The plasma frequency is 7.62 eV in the ab plane and 5.76 along c, with a root mean square of 7.05. On their own k-mesh, these sums have 0.35 states per eV and atom at the Fermi level.", "The resistivity times λ is 9.13 × 10⁻¹⁶ Ω m² in the ab plane and 13.8 along c, with a harmonic mean of 10.3."]}, "run_times": {"this_property": ["r²SCAN single point with band energies, 6 runs (5 atoms, 676 k-points): from 12 s (bands at 101 k-points) to 30 s (bands at 320 k-points) on 4 vCPUs (Intel Xeon), summing to 2.0 min.", "r²SCAN single point with band energies, 5 runs (5 atoms, 676 k-points): from 7 s (bands at 724 k-points) to 23 s (bands at 1,899 k-points) on 16 vCPUs, summing to 59 s.", "BoltzTraP2, band interpolation and Boltzmann transport, 4 runs (5 atoms): from 11 s (3 bands, 101 irreducible k-points) to 38 s (4 bands, 2,093 irreducible k-points) on 4 vCPUs (AMD EPYC), summing to 77 s.", "BoltzTraP2, band interpolation and Boltzmann transport (5 atoms, 4 bands, 5,697 irreducible k-points): 2.1 min on 32 vCPUs (Intel Xeon).", "Together these used 97 vCPU-minutes."]}}